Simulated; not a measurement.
{"formula": "CsSrGaF6", "space_group": "P312", "property": "relaxed structure and formation energy", "method": {"name": "r²SCAN", "program": "dft", "known_error": "On oxides and halides in our tests, it missed measured formation enthalpies by 0.07 eV per atom and volumes by 1% on average. Its competing phases and elements may have used any of our builds. Put on one zero, their energies agreed within 0.13 meV per atom in nine of ten, but about one magnetic run in fifty ended in another state."}, "notes": ["A learned potential took the relaxation's first steps, and DFT finished it. No distortion of lower symmetry was looked for, except any that an order of spins or orbitals brings, so the crystal may be unstable against one.", "The hull is built from a list of measured and predicted phases of these elements, in the same method. Most of those were relaxed by a learned potential and then loosely by DFT, which in a few left the potential's cell as it was.", "The formation energy is relative to bcc Cs, fcc Sr (ferromagnetic in r²SCAN, unlike the real metal; the moments lower that metal by about 8 meV per Sr atom), α-Ga and F₂ molecules.", "Our list of phases has no other structure of this formula, so none was compared.", "The gap of a halide in r²SCAN is typically 25 to 35% too narrow, by our tests."], "values": {"formation_energy_eV_per_atom": -3.366, "energy_above_hull_meV_per_atom": 67, "cohesive_energy_eV_per_atom": 4.54, "band_gap_eV": 6.68, "gap_is_direct": true, "least_direct_gap_eV": 6.68, "density_g_per_cm3": 3.58, "volume_Å3_per_atom": 20.83, "magnetic_order": "none", "dimensions_of_bonding": 3, "is_polar": false, "nearest_neighbours_Å": {"Ga–F": 1.91, "Sr–F": 2.41, "Cs–F": 3.02}, "neighbours": {"Cs": "6 F at 3.02 Å [CsF₆ octahedron, angles 82 to 107°]", "Sr": "6 F at 2.41 Å", "Ga": "6 F at 1.91 Å [GaF₆ octahedron, angles 86 to 93°]", "F": "1 Ga at 1.91 Å, 1 Sr at 2.41 Å and 1 Cs at 3.02 Å"}, "shortest_distances_of_other_pairs_Å": {"Sr–Ga": 3.43}, "lowest_mixture_of_other_formulas": [{"formula": "Cs3Ga2F9", "space_group": "P6_3/mmc", "share_of_atoms": 0.518, "formation_energy_eV_per_atom": -3.048, "structure_is_by_analogy": true}, {"formula": "SrGaF5", "space_group": "P2_1/c", "share_of_atoms": 0.259, "formation_energy_eV_per_atom": -3.512, "structure_is_by_analogy": true}, {"formula": "SrF2", "space_group": "Fm-3m", "share_of_atoms": 0.222, "formation_energy_eV_per_atom": -4.24, "structure_is_from": "the Materials Project"}], "energy_above_that_mixture_meV_per_atom": 67}, "structure": {"cell": {"a": 5.936, "c": 6.143}, "sites": [["Cs", "1a", 0, 0, 0], ["Sr", "1d", "1/3", "2/3", 0.5], ["Ga", "1f", "2/3", "1/3", 0.5], ["F", "6l", 0.4112, 0.0622, 0.6769]], "relaxed_in": "r²SCAN", "before_relaxation": {"source": "a calculated one from the Alexandria database", "space_group": "P312", "cell": {"a": 6.016, "c": 6.14}, "sites": [["Cs", "1a", 0, 0, 0], ["Sr", "1d", "1/3", "2/3", 0.5], ["Ga", "1f", "2/3", "1/3", 0.5], ["F", "6l", 0.4116, 0.0597, 0.6799]]}}, "notes_on_the_results": {"notes": ["Through its 6 F, Sr shares edges with 3 Ga. Through its 6 F, Ga shares edges with 3 Sr. That count leaves out Cs.", "No moments survive from a start with parallel spins.", "The band gap is direct, at Γ."]}, "run_times": {"relaxation_and_ground_state": ["The learned potential PET-MAD, first guess at the structure, which DFT may not use (9 atoms): 12 s on 4 vCPUs (AMD EPYC).", "r²SCAN single point, 2 runs (9 atoms): 16 s (294 k-points) and 25 s (4×4×4 k-mesh, spin-polarised) on 4 vCPUs (Intel Xeon).", "r²SCAN relaxation (9 atoms, 4×4×4 k-mesh, 5 steps): 21 s on 4 vCPUs (Intel Xeon).", "r²SCAN single point with band energies, 2 runs (9 atoms, 4×4×4 k-mesh): 8 s (bands at 3 k-points) and 20 s (bands at 62 k-points) on 4 vCPUs (Intel Xeon).", "Together these used 6.8 vCPU-minutes."]}}